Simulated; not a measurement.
{"formula": "Ti3Pd4Au", "space_group": "Pmma", "property": "Bader charges", "method": {"name": "r²SCAN, with Bader's analysis of the density", "program": "our DFT code", "known_error": "In our tests on over 100 crystals, our DFT code's and VASP's mean charges of an element differed by 0.01 e in the median, and by about 0.3 e at most, in perchlorates, where our DFT code's match a calculation with all the electrons."}, "notes": ["Sites are numbered by element in the order of the structure's list, and are given only where an element's atoms differ by 0.05 e or more.", "A Bader charge is not an oxidation state: in a salt it's usually smaller, and in an alloy it also counts how the atoms share the space.", "Our own script averages the atoms' charges, and gives any maximum of the density on a bond between two like atoms of a non-metal or metalloid to those atoms.", "Electrons between the atoms, as in an electride, count as an atom's unless the density has a maximum there.", "The values leave out spin–orbit coupling.", "The remaining notes are on the crystal's structure and ground state.", "r²SCAN can give a metal moments that are too large, or that the real one lacks, and can choose the wrong order."], "structure": {"cell": {"a": 9.157, "b": 5.634, "c": 4.8}, "sites": [["Ti", "2a", 0, 0, 0], ["Ti", "2e", 0.25, 0, 0.3801], ["Ti", "2f", 0.25, 0.5, 0.3471], ["Pd", "4h", 0, 0.247, 0.5], ["Pd", "4k", 0.25, 0.2464, 0.8585], ["Au", "2b", 0, 0.5, 0]], "relaxed_in": "r²SCAN", "starting_structure": "a calculated one from the Alexandria database"}, "values": {"mean_charges_e": {"Ti": 1.35, "Pd": -0.85, "Au": -0.66}, "charges_of_unlike_sites_e": {"Ti1": 1.44, "Ti2": 1.25, "Ti3": 1.36}, "mean_basin_volumes_Å3": {"Ti": 10.6, "Pd": 18.3, "Au": 18.8}}, "ground_state": {"method": "r²SCAN", "program": "our DFT code", "energy_above_hull_meV_per_atom": 82, "magnetic_order": "antiferromagnetic"}, "run_times": {"this_property": ["Our DFT code, r²SCAN single point with Bader charges (32 atoms, 192 k-points, spin-polarised): 3.0 min on 16 vCPUs (Intel Xeon)."]}}